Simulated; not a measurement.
{"formula": "Ag2SO4", "space_group": "Fddd", "property": "relaxed structure and ground state", "method": {"name": "MS2", "program": "VASP 6.6.1", "in_general": "The crystal is relaxed with density functional theory in VASP, a plane-wave PAW code, using MS2, a meta-GGA functional, with spin. DFT starts from a learned potential's guess (PET-MAD or PET-OMat) where that lies near the starting structure, and from the starting structure too where the guess goes far. A few collinear magnetic orders are tried wherever a moment survives, and the relaxation keeps the starting symmetry unless such an order lowers it. All this is at 0 K, for perfectly ordered crystals, without zero-point energy, spin–orbit coupling, a Hubbard U or long-range dispersion forces. VASP gives the energies, forces and stresses, and our own optimiser moves the atoms and the cell, with the stress corrected for the finite cutoff. In our tests, runs on one structure settled in states up to 0.17 eV per atom apart, and volumes were up to 8% too small."}, "structure": {"origin_choice": 2, "cell": {"a": 5.484, "b": 11.198, "c": 12.475}, "sites": [["Ag", "16f", 0.125, 0.4209, 0.125], ["S", "8a", 0.125, 0.125, 0.125], ["O", "32h", 0.029, 0.2971, 0.444]], "relaxed_in": "MS2", "starting_structure": "a measured one from the Crystallography Open Database", "before_relaxation": {"space_group": "Fddd", "origin_choice": 2, "cell": {"a": 5.796, "b": 10.224, "c": 12.667}, "sites": [["Ag", "16f", 0.125, 0.4437, 0.125], ["S", "8a", 0.125, 0.125, 0.125], ["O", "32h", 0.0192, 0.2888, 0.4429]]}}, "values": {"volume_Å3_per_atom": 13.68, "density_g_per_cm3": 5.41, "formation_energy_eV_per_atom": -0.814, "band_gap_eV": 1.31, "least_direct_gap_eV": 1.63, "magnetic_order": "none"}, "measured": ["Measured at an unlisted temperature: a = 5.796 Å, b = 10.224 Å and c = 12.667 Å (Brese et al., Journal of Solid State Chemistry, 1990; COD 1509700). The relaxed volume is 2.1% larger. In the measured cell, the relaxed fractional coordinates put every atom within 0.24 Å of its measured place."], "notes_on_the_results": {"notes": ["Relaxed Ag₂SO₄: space group Fddd, 14 atoms in the primitive cell, 13.68 Å³ per atom, 5.41 g/cm³", "Neighbours: Ag has 6 O (2 at 2.35, 2 at 2.52 and 2 at 2.72 Å) and 2 Ag at 2.93 Å. S has 4 O at 1.49 Å. O has 1 S at 1.49 Å and 3 Ag (1 at 2.35, 1 at 2.52 and 1 at 2.72 Å).", "Formation energy: −0.814 eV per atom, from fcc Ag (space group Fm-3m), orthorhombic S₈ (space group Fddd) and O₂ molecules.", "Magnetism: no moments survive from a start with parallel spins.", "Band gap (MS2): 1.31 eV, indirect, from a point near k = (0, 0, 0.83) to Γ. The least direct gap is 1.63 eV, at Γ. Here k is in the reciprocal axes of the conventional cell."]}, "run_times": {"this_calculation": ["VASP, MS2 single point, 2 runs (14 atoms): 5.0 min (32 k-points, spin-polarised, light settings) and 7.0 min (108 k-points) on 4 vCPUs (AMD EPYC).", "The learned potential PET-OMat, finite-difference Hessian to precondition DFT's relaxation, 2 runs (14 atoms): 8 to 13 s each on 4 vCPUs.", "VASP, MS2 relaxation, 2 runs (14 atoms, 32 k-points): 3.0 min (3 steps) and 8.7 min (9 steps) on 16 vCPUs.", "VASP, MS2 single point with band energies (14 atoms, 48 k-points, bands at 82 k-points): 4.5 min on 16 vCPUs (Intel Xeon).", "Together these used 5.1 vCPU-hours."]}}